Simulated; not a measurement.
{"formula": "K2NaCrF6", "space_group": "Fm-3m", "property": "relaxed structure and formation energy", "method": {"name": "r²SCAN+U (U = 1 eV on Cr)", "program": "dft", "known_error": "On oxides and halides with a U in our tests, it missed measured formation enthalpies by 0.03 eV per atom and volumes by 1% on average. Its competing phases and elements may have used any of our builds. Put on one zero, their energies agreed within 0.13 meV per atom in nine of ten, but about one magnetic run in fifty ended in another state."}, "notes": ["A learned potential took the relaxation's first steps, and DFT finished it. No distortion of lower symmetry was looked for, except any that an order of spins or orbitals brings, so the crystal may be unstable against one.", "The hull is built from a list of measured and predicted phases of these elements, in the same method. Most of those were relaxed by a learned potential and then loosely by DFT, which in a few left the potential's cell as it was.", "The energies of the metals with a U, and of O₂, F₂ and Cl₂, each have a shift that is fitted to measured formation enthalpies.", "In our tests on fluorides of Cr and Co, the method favoured the metal's higher valence by about 0.2 eV per metal atom, which bears on the energy above the hull.", "The formation energy is relative to bcc K, bcc Na, Cr's fitted energy and F₂'s fitted energy.", "Our list of phases has no other structure of this formula, so none was compared.", "In our tests on five chlorides and bromides, the gap in r²SCAN with a U was up to 1.5 eV too narrow. We have tested no fluoride, whose gap may be several eV too narrow.", "r²SCAN+U can choose the wrong magnetic order, or give one to a crystal that really has none."], "caution": "Some of these results are doubtful; see the notes after them.", "structure": {"cell": {"a": 8.239}, "sites": [["K", "8c", 0.25, 0.25, 0.25], ["Na", "4a", 0, 0, 0], ["Cr", "4b", 0.5, 0.5, 0.5], ["F", "24e", 0.2682, 0, 0]], "relaxed_in": "r²SCAN+U (U = 1 eV on Cr)", "before_relaxation": {"source": "a measured one from the Crystallography Open Database", "space_group": "Fm-3m", "cell": {"a": 8.275}, "sites": [["K", "8c", 0.25, 0.25, 0.25], ["Na", "4a", 0, 0, 0], ["Cr", "4b", 0.5, 0.5, 0.5], ["F", "24e", 0.2707, 0, 0]]}}, "values": {"formation_energy_eV_per_atom": -3.152, "energy_above_hull_meV_per_atom": 0, "band_gap_eV": 4.15, "gap_is_direct": true, "least_direct_gap_eV": 4.15, "density_g_per_cm3": 3.17, "volume_Å3_per_atom": 13.98, "magnetic_order": "ferromagnetic", "kind_of_order_is_decided_in_this_method": false, "net_moment_μB_per_formula_unit": 3.0, "dimensions_of_bonding": 3, "is_polar": false, "nearest_neighbours_Å": {"Cr–F": 1.91, "Na–F": 2.21, "K–F": 2.92}, "neighbours": {"K": "12 F at 2.92 Å [KF₁₂ cuboctahedron]", "Na": "6 F at 2.21 Å [NaF₆ octahedron]", "Cr": "6 F at 1.91 Å [CrF₆ octahedron]", "F": "1 Cr at 1.91 Å, 1 Na at 2.21 Å and 4 K at 2.92 Å"}, "shortest_distances_of_other_pairs_Å": {"K–Na": 3.57, "K–Cr": 3.57}, "lowest_mixture_of_other_formulas": [{"formula": "K3CrF6", "space_group": "P2_1/c", "share_of_atoms": 0.667, "formation_energy_eV_per_atom": -3.123, "structure_is_by_analogy": true}, {"formula": "Na3CrF6", "space_group": "P2_1/c", "share_of_atoms": 0.333, "formation_energy_eV_per_atom": -3.083, "structure_is_from": "the Materials Project"}], "energy_above_that_mixture_meV_per_atom": -43}, "measured": ["Measured at 293 K: a = 8.275 Å (Revue de Chimie Minerale 23, 508, 1986; COD 1518171). The relaxed volume is 1.3% smaller. In the measured cell, the relaxed fractional coordinates put every atom within 0.03 Å of its measured place.", "Measured: volume 14.17 Å³/atom (293 K, diffraction)."], "notes_on_the_results": {"notes": ["Another state ties with parallel spins, which are shown by convention.", "The lowest orders that were compared lie within 1 meV per magnetic atom of each other, so in this method the crystal would order only below about 10 K, if at all, unless other pairs of spins couple more strongly.", "Through its 6 F, Na shares corners with 6 Cr. Through its 6 F, Cr shares corners with 6 Na. That count leaves out K.", "The relaxed crystal is itself among the listed phases, one from the Materials Project, and the Materials Project or the COD lists a sample in its space group.", "The magnetic order is undecided, since the lowest states are too close to rank with confidence.", "The gap depends on the order: in r²SCAN+U and on the same k-points, another state, with opposed spins and no net moment, has a gap that is 0.07 eV wider.", "Occupations of the d shells' natural orbitals, out of 1 for each spin, with U = 1 eV on Cr: Cr, majority 0.98 × 3, 0.24 × 2 and minority 0.20 × 2, 0.09 × 3.", "The band gap is direct, at X. Both edges of the gap belong to the majority spin."]}, "run_times": {"relaxation_and_ground_state": ["r²SCAN+U single point, 6 runs (spin-polarised): from 7 s (10 atoms, 4×4×4 k-mesh, light settings) to 12 s (10 atoms, 432 k-points) on 4 vCPUs (AMD EPYC), summing to 55 s.", "r²SCAN+U single point (20 atoms, 216 k-points, spin-polarised): 12 s on 16 vCPUs (AMD EPYC).", "r²SCAN+U relaxation (10 atoms, 4×4×4 k-mesh, spin-polarised, 6 steps): 12 s on 4 vCPUs (AMD EPYC).", "r²SCAN+U single point (10 atoms, 4×4×4 k-mesh, light settings): 2 s on 4 vCPUs (AMD EPYC).", "r²SCAN+U single point with band energies, 3 runs (10 atoms, 432 k-points, spin-polarised): from 9 s (bands at 26 k-points) to 14 s (bands at 32 k-points) on 4 vCPUs (AMD EPYC), summing to 33 s.", "Together these used 10 vCPU-minutes."]}}